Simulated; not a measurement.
{"formula": "AlVW2O8", "space_group": "P2/c", "property": "refractive index and optical absorption", "method": {"name": "r²SCAN+U by independent particles, moved to HSE06's gap, without excitons, local fields, phonons or spin–orbit coupling", "program": "dft", "known_error": "We have no test on magnets, and in our tests on 54 other crystals with direct gaps over 1.2 eV, it missed the refractive index measured below the gap by 3% on average."}, "notes": ["Those differ slightly, which adds to the error of any difference between the runs, and can by itself fail a check.", "In a magnet one shift for all transitions is crude, and those within an ion's own shell, which colour many such crystals, are missing. If p, d or f levels of W form a band edge, spin–orbit coupling mixes them, which can brighten a weak or forbidden transition, though not one that parity forbids.", "Spin–orbit coupling, which is left out, may change the gap and this spectrum.", "The onsets share the error of HSE06's gap. In our tests on 44 magnetic insulators of 3d metals, HSE06 missed the measured gap, mostly an edge of absorption, by 0.7 eV on average, and was usually too wide.", "The remaining notes are on the crystal's structure and ground state.", "The gap in r²SCAN+U may be too narrow, but a U on Mo or W can also open a gap in a crystal that is really a metal.", "The magnetic orders were compared without spin–orbit coupling, which is strong on W, and can change which is lowest.", "r²SCAN+U can choose the wrong magnetic order, or give one to a crystal that really has none."], "caution": "Some of these results are doubtful; see the notes after them.", "structure": {"cell": {"a": 5.037, "b": 5.452, "c": 10.363, "beta": 118.65}, "sites": [["Al", "2e", 0, 0.1558, 0.25], ["V", "2f", 0.5, 0.8564, 0.25], ["W", "4g", 0.2582, 0.3354, 0.002], ["O", "4g", 0.2007, 0.3754, 0.6066], ["O", "4g", 0.2121, 0.1268, 0.1416], ["O", "4g", 0.2627, 0.12, 0.866], ["O", "4g", 0.297, 0.3752, 0.3792]], "relaxed_in": "r²SCAN+U (U = 1 eV on V and 3 eV on W)", "starting_structure": "a calculated one from the Materials Project"}, "values": {"refractive_index_at_long_wavelengths": 2.43, "electronic_permittivity": 5.88, "refractive_index_at_589_nm": 2.59, "refractive_index_at_589_nm_by_polarisation": {"nearly perpendicular to the bc plane": 2.57, "along b": 2.45, "at 9° from c": 2.79}, "birefringence_at_long_wavelengths": 0.073, "birefringence_at_589_nm": 0.335, "abbe_number": null, "onset_of_direct_absorption_at_1_per_μm_eV": 1.61, "onset_above_band_gap_eV": 0.14, "onset_of_direct_absorption_at_10_per_μm_eV": 2.07, "direct_absorption_at_589_nm_per_μm": 12, "efficiency_of_an_ideal_solar_cell_0.5_μm_thick_by_direct_absorption_percent": 27.8}, "ground_state": {"method": "r²SCAN+U", "program": "dft", "energy_above_hull_meV_per_atom": 38, "magnetic_order": "antiferromagnetic"}, "notes_on_the_results": {"notes": ["Every transition is moved up by 0.18 eV, which makes the least direct gap 1.47 eV, as in HSE06. That is also its band gap.", "The transition across r²SCAN+U's least direct gap is forbidden or nearly so: its Kane energy 2|p|²/m is under 0.01 eV. The first transition at that point whose mean Kane energy is 1 eV or more lies 3.05 eV higher.", "The polarisations' onsets lie close together: their spread, from where one reaches 1 per μm to where all do, is 0.03 eV.", "Up to 8 eV, the mean ε₂, smoothed, has peaks of 2.4 at 2.1 eV and 5.5 at 5.4 eV.", "Light of 589 nm lies above the direct gap, so the index there is the real part of a complex one, which we haven't tested and which can change fast with the wavelength. The mean index doesn't rise from 656 nm to 486, where it is 2.61 and 2.42, so it has no Abbe number.", "Sunlight (AM1.5G) offers 29.9 mA/cm² above the band gap of 1.47 eV, of which a film 500 nm thick on a mirror, with no reflection at its front, absorbs 25.7. With only the radiative loss of a perfect absorber with that gap, a film's efficiency would be 27.8%.", "HSE06 can hold up moments and open a false gap in a compound of a 4d or 5d metal that is really a metal, as many ruthenates and molybdates are.", "The remaining notes are on the crystal's structure and ground state.", "A U works against bonds between atoms of Mo or W, and favours moments in their place: in our tests with r²SCAN, it removed the pairs of MoO₂'s measured structure, and took the real La₂Mo₂O₇ from 9 to 67 meV per atom above the hull. Here such atoms have moments and lie near enough to bond, so those moments, the structure and any gap may be false, and the crystal may seem more stable than it is."]}, "run_times": {"this_property": ["HSE06 single point with band energies (48 atoms, 16 k-points, bands at 4 k-points, spin-polarised): 86 s on 32 vCPUs (AMD EPYC).", "PBEsol+U single point, 2 runs (48 atoms, 6 k-points, spin-polarised): 15 to 22 s each on 4 vCPUs (AMD EPYC).", "PBEsol+U search for the lowest filling of the orbitals (48 atoms, 6 k-points, spin-polarised, light settings): 4.9 min on 4 vCPUs (AMD EPYC).", "HSE06 single point with band energies (48 atoms, 16 k-points, bands at 4 k-points, spin-polarised): 8.7 min on 32 vCPUs (AMD EPYC).", "r²SCAN+U single point with independent-particle optics, 2 runs (48 atoms, 96 k-points, spin-polarised): 1.7 min (1 k-point for the optics, 118 empty bands) and 89 min (179 empty bands) on 16 vCPUs (AMD EPYC).", "Together these used 30 vCPU-hours."]}}